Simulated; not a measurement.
{"series": "Ions by the loss of X from GeBr2X2, in the gas", "what_changes": "the ligand X", "about": "These values are gathered from the members' own records, and the series may have further members that aren't given here. A pair of members is compared in the methods that have both. The methods disagree on it if two put it in opposite orders, each by more than any stated margin, and it's otherwise too close to tell if one is within that margin. Signs are counted likewise. A percentage is null where the mean size is within the margin. Agreement between methods doesn't show that they're right.", "quantities": [{"quantity": "the threshold at 0 K of dissociative attachment, with the electron on what is lost, in eV", "methods_and_checks": ["A threshold is the least energy that an electron has to bring for the parts at rest, with no barrier or resonance calculated, and a negative one means that the step gives out energy. Single points in PySCF, in a triple-zeta basis with diffuse functions (quadruple zeta for CCSD(T)), on ωB97X-D3(BJ) structures, with a shared spin–orbit shift and, unless the value is vertical, zero-point energy. A member may never have been made. Each ion has the lowest form that any start reached. Other isomers weren't searched for, and may lie lower. Thresholds of attachment aren't checked against measurements."], "members": [{"member": "e⁻ + GeH2Br2 → GeHBr2 + H⁻ (X = H)", "ωB97M-V": 2.54, "PBE0-D3(BJ)": 2.6, "r²SCAN-D4": 2.49, "B2GP-PLYP-D3(BJ)": 2.75, "CCSD(T)": 2.67}, {"member": "e⁻ + GeMe2Br2 → GeMeBr2 + CH3⁻ (X = Me)", "ωB97M-V": 3.24, "PBE0-D3(BJ)": 3.26, "r²SCAN-D4": 3.13, "B2GP-PLYP-D3(BJ)": 3.31, "CCSD(T)": 3.3}, {"member": "e⁻ + GeF2Br2 → GeFBr2 + F⁻ (X = F)", "ωB97M-V": 1.69, "PBE0-D3(BJ)": 1.65, "r²SCAN-D4": 1.68, "B2GP-PLYP-D3(BJ)": 1.7, "CCSD(T)": 1.85}, {"member": "e⁻ + GeCl2Br2 → GeClBr2 + Cl⁻ (X = Cl)", "ωB97M-V": 0.09, "PBE0-D3(BJ)": 0.1, "r²SCAN-D4": 0.02, "B2GP-PLYP-D3(BJ)": 0.16, "CCSD(T)": 0.21}, {"member": "e⁻ + GeBr2I2 → GeBr2I + I⁻ (X = I)", "ωB97M-V": -0.66, "PBE0-D3(BJ)": -0.61, "r²SCAN-D4": -0.75, "B2GP-PLYP-D3(BJ)": -0.51, "CCSD(T)": -0.59}], "agreement": {"margin": 0.05, "all methods": {"on_each_member's_sign": {"agree": 4, "disagree": 0, "too_close_to_tell": 1}, "on_each_pair's_order": {"agree": 10, "disagree": 0}}, "PBE0-D3(BJ) against ωB97M-V": {"on_each_member's_sign": {"agree": 5, "disagree": 0}, "on_each_pair's_order": {"agree": 10, "disagree": 0}, "mean_difference": 0.02, "mean_absolute_difference_as_percent_of_the_mean_size": 2.2, "mean_absolute_difference_in_changes_between_members_as_percent_of_their_mean_size": 2.3}, "r²SCAN-D4 against ωB97M-V": {"on_each_member's_sign": {"agree": 4, "disagree": 0, "too_close_to_tell": 1}, "on_each_pair's_order": {"agree": 10, "disagree": 0}, "mean_difference": -0.066, "mean_absolute_difference_as_percent_of_the_mean_size": 4.0, "mean_absolute_difference_in_changes_between_members_as_percent_of_their_mean_size": 2.3}, "B2GP-PLYP-D3(BJ) against ωB97M-V": {"on_each_member's_sign": {"agree": 5, "disagree": 0}, "on_each_pair's_order": {"agree": 10, "disagree": 0}, "mean_difference": 0.102, "mean_absolute_difference_as_percent_of_the_mean_size": 6.2, "mean_absolute_difference_in_changes_between_members_as_percent_of_their_mean_size": 4.7}, "CCSD(T) against ωB97M-V": {"on_each_member's_sign": {"agree": 5, "disagree": 0}, "on_each_pair's_order": {"agree": 10, "disagree": 0}, "mean_difference": 0.108, "mean_absolute_difference_as_percent_of_the_mean_size": 6.6, "mean_absolute_difference_in_changes_between_members_as_percent_of_their_mean_size": 2.5}}}, {"quantity": "the threshold at 0 K of dissociative ionisation, in eV", "methods_and_checks": ["A threshold is the least energy that an electron has to bring for the parts at rest, with no barrier or resonance calculated, and a negative one means that the step gives out energy. Single points in PySCF, in a triple-zeta basis with diffuse functions (quadruple zeta for CCSD(T)), on ωB97X-D3(BJ) structures, with a shared spin–orbit shift and, unless the value is vertical, zero-point energy. A member may never have been made. Each ion has the lowest form that any start reached. Other isomers weren't searched for, and may lie lower. The check that follows covers only the members that are marked as within it. On 16 measured thresholds of dissociative ionisation (of halomethanes, three hydrides and three carbonyls), ωB97M-V is off by a mean of 0.25 eV (2.1%), which passes the limit of 3% that was set beforehand, as do its trends."], "members": [{"member": "e⁻ + GeH2Br2 → GeHBr2⁺ + H + 2 e⁻ (X = H)", "ωB97M-V": 11.24, "PBE0-D3(BJ)": 11.14, "r²SCAN-D4": 11.2, "B2GP-PLYP-D3(BJ)": 11.15, "CCSD(T)": 11.3}, {"member": "e⁻ + GeMe2Br2 → GeMeBr2⁺ + CH3 + 2 e⁻ (X = Me)", "ωB97M-V": 10.77, "PBE0-D3(BJ)": 10.68, "r²SCAN-D4": 10.55, "B2GP-PLYP-D3(BJ)": 10.7, "CCSD(T)": 10.82}, {"member": "e⁻ + GeF2Br2 → GeFBr2⁺ + F + 2 e⁻ (X = F)", "ωB97M-V": 13.59, "PBE0-D3(BJ)": 13.46, "r²SCAN-D4": 13.61, "B2GP-PLYP-D3(BJ)": 13.56, "CCSD(T)": 13.68}, {"member": "e⁻ + GeCl2Br2 → GeClBr2⁺ + Cl + 2 e⁻ (X = Cl)", "ωB97M-V": 11.92, "PBE0-D3(BJ)": 11.88, "r²SCAN-D4": 11.91, "B2GP-PLYP-D3(BJ)": 11.85, "CCSD(T)": 11.91}, {"member": "e⁻ + GeBr2I2 → GeBr2I⁺ + I + 2 e⁻ (X = I)", "ωB97M-V": 10.22, "PBE0-D3(BJ)": 10.31, "r²SCAN-D4": 10.26, "B2GP-PLYP-D3(BJ)": 10.27, "CCSD(T)": 10.22}], "agreement": {"margin": 0.05, "all methods": {"on_each_member's_sign": {"agree": 5, "disagree": 0}, "on_each_pair's_order": {"agree": 10, "disagree": 0}}, "PBE0-D3(BJ) against ωB97M-V": {"on_each_member's_sign": {"agree": 5, "disagree": 0}, "on_each_pair's_order": {"agree": 10, "disagree": 0}, "mean_difference": -0.054, "mean_absolute_difference_as_percent_of_the_mean_size": 0.8, "mean_absolute_difference_in_changes_between_members_as_percent_of_their_mean_size": 6.3}, "r²SCAN-D4 against ωB97M-V": {"on_each_member's_sign": {"agree": 5, "disagree": 0}, "on_each_pair's_order": {"agree": 10, "disagree": 0}, "mean_difference": -0.042, "mean_absolute_difference_as_percent_of_the_mean_size": 0.6, "mean_absolute_difference_in_changes_between_members_as_percent_of_their_mean_size": 7.4}, "B2GP-PLYP-D3(BJ) against ωB97M-V": {"on_each_member's_sign": {"agree": 5, "disagree": 0}, "on_each_pair's_order": {"agree": 10, "disagree": 0}, "mean_difference": -0.042, "mean_absolute_difference_as_percent_of_the_mean_size": 0.5, "mean_absolute_difference_in_changes_between_members_as_percent_of_their_mean_size": 4.1}, "CCSD(T) against ωB97M-V": {"on_each_member's_sign": {"agree": 5, "disagree": 0}, "on_each_pair's_order": {"agree": 10, "disagree": 0}, "mean_difference": 0.038, "mean_absolute_difference_as_percent_of_the_mean_size": 0.4, "mean_absolute_difference_in_changes_between_members_as_percent_of_their_mean_size": 3.3}}}, {"quantity": "the threshold at 0 K of dissociative attachment, with the electron on what remains, in eV", "methods_and_checks": ["A threshold is the least energy that an electron has to bring for the parts at rest, with no barrier or resonance calculated, and a negative one means that the step gives out energy. Single points in PySCF, in a triple-zeta basis with diffuse functions (quadruple zeta for CCSD(T)), on ωB97X-D3(BJ) structures, with a shared spin–orbit shift and, unless the value is vertical, zero-point energy. A member may never have been made. Each ion has the lowest form that any start reached. Other isomers weren't searched for, and may lie lower. Thresholds of attachment aren't checked against measurements."], "members": [{"member": "e⁻ + GeH2Br2 → GeHBr2⁻ + H (X = H)", "ωB97M-V": 0.15, "PBE0-D3(BJ)": 0.15, "r²SCAN-D4": 0.17, "B2GP-PLYP-D3(BJ)": 0.19, "CCSD(T)": 0.24}, {"member": "e⁻ + GeMe2Br2 → GeMeBr2⁻ + CH3 (X = Me)", "ωB97M-V": 0.28, "PBE0-D3(BJ)": 0.32, "r²SCAN-D4": 0.15, "B2GP-PLYP-D3(BJ)": 0.33, "CCSD(T)": 0.33}, {"member": "e⁻ + GeF2Br2 → GeFBr2⁻ + F (X = F)", "ωB97M-V": 1.16, "PBE0-D3(BJ)": 1.14, "r²SCAN-D4": 1.26, "B2GP-PLYP-D3(BJ)": 1.27, "CCSD(T)": 1.34}, {"member": "e⁻ + GeCl2Br2 → GeClBr2⁻ + Cl (X = Cl)", "ωB97M-V": -0.19, "PBE0-D3(BJ)": -0.12, "r²SCAN-D4": -0.13, "B2GP-PLYP-D3(BJ)": -0.14, "CCSD(T)": -0.13}, {"member": "e⁻ + GeBr2I2 → GeBr2I⁻ + I (X = I)", "ωB97M-V": -1.58, "PBE0-D3(BJ)": -1.35, "r²SCAN-D4": -1.43, "B2GP-PLYP-D3(BJ)": -1.35, "CCSD(T)": -1.47}], "agreement": {"margin": 0.05, "all methods": {"on_each_member's_sign": {"agree": 5, "disagree": 0}, "on_each_pair's_order": {"agree": 9, "disagree": 0, "too_close_to_tell": 1}}, "PBE0-D3(BJ) against ωB97M-V": {"on_each_member's_sign": {"agree": 5, "disagree": 0}, "on_each_pair's_order": {"agree": 10, "disagree": 0}, "mean_difference": 0.064, "mean_absolute_difference_as_percent_of_the_mean_size": 10.7, "mean_absolute_difference_in_changes_between_members_as_percent_of_their_mean_size": 9.6}, "r²SCAN-D4 against ωB97M-V": {"on_each_member's_sign": {"agree": 5, "disagree": 0}, "on_each_pair's_order": {"agree": 9, "disagree": 0, "too_close_to_tell": 1}, "mean_difference": 0.04, "mean_absolute_difference_as_percent_of_the_mean_size": 13.7, "mean_absolute_difference_in_changes_between_members_as_percent_of_their_mean_size": 10.8}, "B2GP-PLYP-D3(BJ) against ωB97M-V": {"on_each_member's_sign": {"agree": 5, "disagree": 0}, "on_each_pair's_order": {"agree": 10, "disagree": 0}, "mean_difference": 0.096, "mean_absolute_difference_as_percent_of_the_mean_size": 14.3, "mean_absolute_difference_in_changes_between_members_as_percent_of_their_mean_size": 7.4}, "CCSD(T) against ωB97M-V": {"on_each_member's_sign": {"agree": 5, "disagree": 0}, "on_each_pair's_order": {"agree": 10, "disagree": 0}, "mean_difference": 0.098, "mean_absolute_difference_as_percent_of_the_mean_size": 14.6, "mean_absolute_difference_in_changes_between_members_as_percent_of_their_mean_size": 5.2}}}]}